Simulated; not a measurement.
{"reaction": "SiMe3(OiPr) → SiHMe3 + Me2CO", "what": "β-Hydride elimination from OiPr in isopropoxytrimethylsilane, in the gas", "ligands": {"Me": "methyl", "OiPr": "isopropoxo"}, "about": "Each species is calculated as one uncharged molecule in vacuum, in its lowest form found, whatever its form in a real solid, liquid or vapour. Molecules are chosen to fill series, and some have never been made.", "series": ["β-Hydride elimination from OiPr in MMe3(OiPr), in the gas", "β-Hydride elimination from X in SiMe3X, in the gas", "β-Hydride elimination from OiPr in Si(OiPr)Z3, in the gas"], "method": {"program": "The DFT code, in Gaussian basis sets, with all electrons and scalar relativity (X2C).", "structures": "Shapes, conformers and spins were searched with the learned potential OrbMol-v2. The lowest few of each spin were then relaxed in PBE0-D3(BJ), which also gave the harmonic vibrations. That used x2c-TZVPPall on C and H, and the energies' basis on other atoms.", "energies": "Single points on those structures, each with a search for lower electronic states, in x2c-TZVPPall (quadruple zeta from K on) with added diffuse functions, and with no counterpoise correction. Open shells are unrestricted, and so is a singlet where that lowers it. Each species has the spin that is lowest in ωB97M-V, which is the main method. ωB97M(2) is a double hybrid.", "CCSD(T)": "On restricted Hartree–Fock orbitals, in x2c-TZVPPall, plus MP2's change on going to x2c-QZVPPall with added diffuse functions. Hf to Hg instead have cc-pwCVTZ-PP and cc-pwCVQZ-PP, with core potentials. The valence is correlated, with any shells just under it, and the rest is frozen. It isn't extrapolated to a complete basis.", "thermal_terms": "An ideal gas at 1 bar, of rigid rotors with PBE0-D3(BJ)'s unscaled harmonic vibrations. The entropy of modes under about 100 cm⁻¹ is damped by Grimme's formula. Only one conformer counts, so entropies and free energies of floppy molecules are rough. All the methods share these terms, and the spin–orbit shift.", "charges_and_bond_orders": "Intrinsic charges and spin populations come from the DFT code's own form of intrinsic atomic orbitals, and bond orders are Wiberg–Mayer indices in similar orbitals.", "spin_orbit_coupling": "Only degenerate radicals' first-order lowering is counted, from their PBE0 orbitals, or for a free atom from the DFT code's built-in PBE atom."}, "check_against_measurements": "This kind of step is unchecked, as the check had no such case. On 16 measured enthalpies of reductive elimination (of H2, CH4, SiH4 or a halogen, mostly from groups 13 and 14), ωB97M-V is off by a mean of 11 kJ/mol (3.7%), and passes the marks that were set beforehand.", "check_of_the_search": "Of 139 random reactions that were searched again, with 2.5 times the effort and other random starts, 0 of 263 species and 2 of 32 saddles came out over 4 kJ/mol lower. The largest fall in a barrier was 41 kJ/mol (13%). The reaction enthalpies moved by a mean of 0.1 kJ/mol (0.04%). That leaves out 1 whose repeat hadn't ended.", "products_less_reactants": {"enthalpy_at_298_K_kJ_per_mol": {"ωB97M-V": 155.0, "PBE0-D3(BJ)": 153.4, "r²SCAN-D4": 152.2, "ωB97M(2)": 153.6, "CCSD(T)": 157.5}, "agreement": "The 5 values agree on its sign. They span 5 kJ/mol, or 3% of ωB97M-V's.", "its_parts_kJ_per_mol": {"ωB97M-V electronic energy": 171.3, "spin–orbit shift": 0.0, "PBE0-D3(BJ) zero-point energy": -18.6, "heating to 298 K": 2.2}, "PBE0-D3(BJ)_entropy_at_298_K_J_per_mol_K": 174, "ωB97M-V_Gibbs_energy_at_1_bar_kJ_per_mol": {"298 K": 103, "500 K": 67, "700 K": 31}, "D3(BJ)_dispersion's_part_of_PBE0's_value_kJ_per_mol": 14.4}, "barrier": {"path": "One step, in the reactant's spin, in which a hydrogen moves from the ligand's β carbon to the centre, through a four-membered ring. No other mechanism was searched, and one may be faster.", "search": "It's the lowest found in 16 tries with the learned potential OrbMol-v2, refined in PBE0-D3(BJ). Only the potential's own saddle, which lies close by, was followed downhill to both sides.", "check_against_measurements": "This reaction counts as unchecked, as the check had too few cases like it. A check on 9 measured activation energies (of β-hydride elimination from alkyls of B, Al and Ga, and of the decay of SiH4, Si2H6 and GeH4) missed its marks, as only 5 gave a saddle in PBE0. With ωB97M-V added for such saddles, 9 of the same cases give one, and ωB97M-V is off by a mean of 10 kJ/mol (6.3%), and most on Si2H6, whose saddle lies under its products. Its changes between like molecules are 83% off, and too few are clear for a verdict.", "from_the_separate_reactants_to_the_saddle_without_tunnelling": {"enthalpy_at_298_K_kJ_per_mol": {"ωB97M-V": 290.0, "PBE0-D3(BJ)": 279.0, "r²SCAN-D4": 274.3, "ωB97M(2)": 293.2, "CCSD(T)": 296.8}, "agreement": "The 5 values agree on its sign. They span 23 kJ/mol, or 8% of ωB97M-V's.", "its_parts_kJ_per_mol": {"ωB97M-V electronic energy": 304.7, "spin–orbit shift": 0.0, "PBE0-D3(BJ) zero-point energy": -13.7, "heating to 298 K": -1.0}, "PBE0-D3(BJ)_entropy_at_298_K_J_per_mol_K": -10, "ωB97M-V_Gibbs_energy_at_1_bar_kJ_per_mol": {"298 K": 293, "500 K": 294, "700 K": 296}, "D3(BJ)_dispersion's_part_of_PBE0's_value_kJ_per_mol": -3.0}, "saddle_in_PBE0-D3(BJ)": {"imaginary_wavenumber_cm⁻¹": 528, "breaking": [{"bond": "C–H", "length_Å": 1.429, "order": 0.38}, {"bond": "Si–O", "length_Å": 2.175, "order": 0.18}], "forming": [{"bond": "Si–H", "length_Å": 1.617, "order": 0.42}], "moving_hydrogen's_intrinsic_charge_e": -0.08, "centre's_intrinsic_charge_e": 1.26, "atoms_Å": "Si 0.000 0.000 0.000; C 0.188 -1.355 -1.322; H -0.782 -1.741 -1.646; H 0.696 -0.951 -2.204; H 0.781 -2.197 -0.956; C -1.115 1.263 -0.792; H -0.843 1.363 -1.846; H -1.048 2.227 -0.292; H -2.155 0.933 -0.758; C 1.749 0.425 0.476; H 1.806 1.391 0.971; H 2.371 0.422 -0.423; H 2.157 -0.330 1.152; C -2.521 -0.501 2.110; C -1.020 -0.291 2.109; C -0.276 -1.158 3.105; O -0.577 0.896 1.896; H -2.983 0.043 1.290; H -2.800 -1.555 2.068; H -2.895 -0.077 3.047; H -0.737 -1.079 0.952; H -0.572 -2.207 3.057; H -0.519 -0.771 4.099; H 0.799 -1.065 2.966"}}, "rates": {"method": "Transition-state theory for this one path, with no tunnelling or recrossing. It's capped where the step or its reverse would outrun the collisions of hard spheres 5 Å across. It's the forward rate alone, in the high-pressure limit, so a small molecule at a reactor's pressure can be far slower, and a surface far faster. The rates aren't checked against measurements, and an error of 10 kJ/mol changes one 8-fold at 300 °C. The methods share their entropies, whose error can be tenfold too, and isn't in the spread.", "200 °C": {"log10_of_the_rate_per_s": {"ωB97M-V": -19.5, "PBE0-D3(BJ)": -18.3, "r²SCAN-D4": -17.8, "ωB97M(2)": -19.8, "CCSD(T)": -20.2}, "spread_across_methods_in_powers_of_ten": 2.5, "in_ωB97M-V": {"set_by": "the saddle", "ΔH_kJ_per_mol": 290, "log10_of_the_prefactor_of_exp(−ΔH/RT)_per_s": 12.5}}, "300 °C": {"log10_of_the_rate_per_s": {"ωB97M-V": -13.8, "PBE0-D3(BJ)": -12.8, "r²SCAN-D4": -12.4, "ωB97M(2)": -14.1, "CCSD(T)": -14.4}, "spread_across_methods_in_powers_of_ten": 2.1, "in_ωB97M-V": {"set_by": "the saddle", "ΔH_kJ_per_mol": 290, "log10_of_the_prefactor_of_exp(−ΔH/RT)_per_s": 12.6}}, "400 °C": {"log10_of_the_rate_per_s": {"ωB97M-V": -9.8, "PBE0-D3(BJ)": -8.9, "r²SCAN-D4": -8.6, "ωB97M(2)": -10.0, "CCSD(T)": -10.3}, "spread_across_methods_in_powers_of_ten": 1.7, "in_ωB97M-V": {"set_by": "the saddle", "ΔH_kJ_per_mol": 289, "log10_of_the_prefactor_of_exp(−ΔH/RT)_per_s": 12.7}}}, "species": [{"species": "SiMe3(OiPr)", "name": "isopropoxytrimethylsilane", "formula": "C6H16OSi", "spin": "singlet", "starts_relaxed": {"by the learned potential": 32, "by DFT, until clearly higher": 2}, "in_PBE0-D3(BJ)": {"bonds_to_the_centre": [{"ligand": "Me", "count": 1, "distances_Å": {"Si–C": 1.861}, "bond_order": 0.88, "relaxed_force_constant_N_per_m": 298, "ligand's_intrinsic_charge_e": -0.3}, {"ligand": "Me", "count": 2, "distances_Å": {"Si–C": 1.871}, "bond_order": 0.85, "relaxed_force_constant_N_per_m": 284, "ligand's_intrinsic_charge_e": -0.32}, {"ligand": "OiPr", "count": 1, "distances_Å": {"Si–O": 1.653}, "bond_order": 0.77, "relaxed_force_constant_N_per_m": 441, "ligand's_intrinsic_charge_e": -0.46}], "angles_degrees": {"C–Si–C": [109, 111], "C–Si–O": [105, 110]}, "centre's_charge_e": {"intrinsic": 1.39, "Bader": 2.97}, "dipole_moment_D": 0.96, "highest_filled_level_eV": -7.51, "orbital_gap_eV": 7.26, "zero_point_energy_kJ_per_mol": 549.6, "entropy_at_298_K_J_per_mol_K": 453, "strongest_harmonic_infrared_bands_[cm⁻¹,km/mol]": [[855, 160], [911, 109], [1060, 219], [1161, 117], [1274, 130]], "atoms_Å": "Si 0.000 0.000 0.000; C 0.225 -1.702 -0.718; H -0.691 -2.039 -1.208; H 1.029 -1.712 -1.458; H 0.474 -2.422 0.063; C -0.456 1.234 -1.330; H 0.351 1.337 -2.060; H -0.646 2.226 -0.911; H -1.354 0.918 -1.864; C 1.556 0.573 0.866; H 1.416 1.548 1.341; H 2.383 0.670 0.159; H 1.856 -0.137 1.640; C -1.505 0.636 3.329; C -1.719 0.942 1.861; C -3.179 1.171 1.526; O -1.236 -0.144 1.088; H -0.446 0.483 3.538; H -1.868 1.454 3.955; H -2.042 -0.275 3.600; H -1.159 1.855 1.611; H -3.586 2.003 2.105; H -3.757 0.273 1.753; H -3.299 1.396 0.465"}}, {"species": "SiHMe3", "name": "trimethylsilane", "formula": "C3H10Si", "spin": "singlet", "starts_relaxed": {"by the learned potential": 16, "by DFT, until clearly higher": 1}, "in_PBE0-D3(BJ)": {"bonds_to_the_centre": [{"ligand": "H", "count": 1, "distances_Å": {"Si–H": 1.493}, "bond_order": 0.92, "relaxed_force_constant_N_per_m": 271, "ligand's_intrinsic_charge_e": -0.16}, {"ligand": "Me", "count": 3, "distances_Å": {"Si–C": 1.873}, "bond_order": 0.91, "relaxed_force_constant_N_per_m": 285, "ligand's_intrinsic_charge_e": -0.29}], "angles_degrees": {"C–Si–C": [110], "C–Si–H": [109]}, "centre's_charge_e": {"intrinsic": 1.03, "Bader": 2.81}, "dipole_moment_D": 0.59, "highest_filled_level_eV": -8.54, "orbital_gap_eV": 8.36, "zero_point_energy_kJ_per_mol": 311.5, "entropy_at_298_K_J_per_mol_K": 331, "strongest_harmonic_infrared_bands_[cm⁻¹,km/mol]": [[868, 61], [911, 317], [1273, 77], [2176, 158], [3130, 58]], "atoms_Å": "Si 0.000 0.000 0.000; H -1.474 -0.203 0.126; C 0.868 -1.176 1.171; H 0.572 -0.993 2.206; H 1.953 -1.056 1.107; H 0.632 -2.216 0.934; C 0.400 1.775 0.447; H 0.096 2.003 1.471; H -0.112 2.474 -0.218; H 1.474 1.962 0.366; C 0.504 -0.354 -1.769; H -0.006 0.313 -2.466; H 1.581 -0.216 -1.899; H 0.263 -1.381 -2.051"}}, {"species": "Me2CO", "name": "acetone", "formula": "C3H6O", "smiles": "CC(C)=O", "spin": "singlet"}], "run_times": ["search over shapes, conformers and spins, with the learned potential OrbMol-v2, 3 runs (10 to 24 atoms): 17 to 79 s each on 4 vCPUs (AMD EPYC, Intel Xeon).", "PBE0-D3(BJ) relaxations and vibrations, in the DFT code (24 atoms): 140 s on 8 vCPUs (AMD EPYC).", "single points in four functionals, with PBE0's charges and bond orders, in the DFT code, 2 runs (24 atoms): 117 to 140 s each on 8 vCPUs (AMD EPYC).", "PBE0-D3(BJ) relaxations and vibrations, in the DFT code, 2 runs (10 to 14 atoms): 15 to 23 s each on 4 vCPUs (AMD EPYC).", "single points in four functionals, with PBE0's charges and bond orders, in the DFT code, 2 runs (10 to 14 atoms): 29 to 48 s each on 4 vCPUs (AMD EPYC).", "CCSD(T) in a triple-zeta basis, and MP2 in a quadruple-zeta one, in the DFT code, 2 runs (24 atoms): 312 to 353 s each on 32 vCPUs (AMD EPYC).", "CCSD(T) in a triple-zeta basis, and MP2 in a quadruple-zeta one, in the DFT code (14 atoms): 14 s on 16 vCPUs (AMD EPYC).", "CCSD(T) in a triple-zeta basis, and MP2 in a quadruple-zeta one, in the DFT code (10 atoms): 11 s on 8 vCPUs (AMD EPYC).", "search for the saddle point, with the learned potential OrbMol-v2 (24 atoms): 322 s on 4 vCPUs (AMD EPYC).", "PBE0-D3(BJ) saddle search and vibrations, in the DFT code (24 atoms): 125 s on 8 vCPUs (AMD EPYC)."]}